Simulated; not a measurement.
{"formula": "SrCaZnP2", "space_group": "Cmc2_1", "property": "point defect", "of": {"defect": "Sr vacancy"}, "method": {"name": "r²SCAN supercell at one k-point, searched from several starting structures in PBEsol, corrected for its size, and set against HSE06's band edges", "program": "VASP 6.6.1, with our DFT code for the band edges and the permittivity, and pydefect 0.10.1 for the correction"}, "notes": ["Charges from +4 to −2 were calculated, in a supercell of 50 atoms whose images lie 11.0 Å apart. There, at one mean-value k-point, away from Γ, VASP relaxed 28 defect structures with PBEsol, and then, with r²SCAN, the best at each charge that the defect held. A relaxation stops, often at its first step in the second functional, once it is predicted to gain under 4 meV more in the first or 8 meV in the second, and that gain is counted. One that runs out of steps may have up to 50 meV left. The size correction (after Kumagai and Oba) uses a static permittivity of 15.1 to 17.3 by axis."], "caution": "Some of these results are doubtful; see the notes after them.", "structure": {"cell": {"a": 4.075, "b": 16.369, "c": 7.348}, "sites": [["Sr", "4a", 0, 0.0315, 0], ["Ca", "4a", 0, 0.2065, 0.33], ["Zn", "4a", 0, 0.3789, 0.1061], ["P", "4a", 0, 0.171, 0.7285], ["P", "4a", 0, 0.4235, 0.7988]], "relaxed_in": "r²SCAN", "starting_structure": "a calculated one, made by putting other elements into a structure from the Materials Project or the Crystallography Open Database and relaxing it with the learned potential PET-OMat"}, "values": {"host_band_gap_eV": 1.0, "stable_charges": [0, -2], "transition_levels": [{"charges": "0/-2", "above_valence_band_eV": 0.2, "below_conduction_band_eV": 0.81}], "formation_energy_with_fermi_level_at_valence_band_top_eV": {"+3": 3.18, "+2": 2.91, "+1": 3.76, "0": 2.89, "-2": 3.28}, "formation_energy_with_fermi_level_in_mid_gap_eV": 2.27, "growth_for_these_energies": {"favours_the_defect": "most", "chemical_potentials_from_elements_at_0_K_eV": {"Sr": -1.96}, "in_equilibrium_with": ["the phases into which the crystal would decompose, in its place", "solid Sr₂ZnP₂ from Alexandria", "solid SrP from the Materials Project", "solid SrZn₂P₂ from the Materials Project"]}, "opposite_growth": {"chemical_potentials_from_elements_at_0_K_eV": {"Sr": -1.11}, "in_equilibrium_with": ["the phases into which the crystal would decompose, in its place", "solid Ca₂ZnP₂ (structure by analogy)", "solid Sr₄Zn₅₁ from the Materials Project", "solid SrCa₂P₂ from Alexandria"], "adds_to_formation_energy_eV": 0.85}}, "ground_state": {"method": "r²SCAN", "program": "our DFT code", "energy_above_hull_meV_per_atom": 62, "magnetic_order": "none"}, "notes_on_the_results": {"notes": ["Aligned by the mean electrostatic potential, HSE06's valence-band top lies 0.29 eV below r²SCAN's, and its conduction-band bottom 0.11 eV above r²SCAN's, whose gap is 0.60 eV with the supercell's settings. Unless it is said below, a deep level stays put while those edges move, so its depth changes by that edge's shift.", "The level (0/−2) takes more than one electron at once (negative U), and there the charge −1 lies 0.11 eV higher by a hydrogen-like estimate. No positive state was found to be stable in the gap (though the crossing (+2/0) lies only 0.01 eV inside the valence band).", "At a charge of −2, its 5 nearest P (at first 3.03 to 3.08 Å away) move about 0.1 Å outwards, and its 2 nearest Zn (at first 3.32 Å away) move about 0.1 Å inwards. At a charge of 0, one Ca atom nearby moves 2.9 Å, into the empty site, and then has 5 P at 2.82 to 2.98 Å, and two P have formed a bond of 2.33 Å.", "At a charge of +2 it or the atoms near it can rearrange, but the best such structure that was found misses being stable by 0.03 eV where it comes nearest: one P atom nearby moves 2.5 Å, into the empty site, and then has 2 P at 2.28 Å and 1 Zn at 2.65 Å.", "These energies put the crystal 29 meV per atom above its competing phases of other formulas, which is within the functional's error, so it is taken as level with them, which narrows the chemical potentials' range or fixes them.", "At a charge of +4 and +2 at least one starting structure didn't settle, or rearranged the whole cell, and is left out. At a charge of 0 or above, the vacancy's holes can bond the anions around it in many ways. So further starting structures brought those anions together, or moved one towards the empty site. The most promising new structures, if any, were also relaxed in r²SCAN, and count where it finds them clearly lower. A still lower one isn't ruled out.", "These numbers aren't settled, and are only for information. With the Fermi level at the valence-band top, the formation energy came out at 3.84 eV at a charge of +4.", "At a charge of +1, where it isn't stable, the last carriers may be the band's own, which only so small a cell holds near the defect. At a charge of 0 it has in effect become Ca on Sr's site beside a vacancy of Ca. No barrier to that change was calculated, so a plain vacancy may persist, with other levels. Only the nearest neighbours are listed, so longer bonds may be left out.", "The remaining notes are on the crystal's structure and ground state.", "The crystal lies 62 meV per atom above another structure of this formula, one from OQMD in space group Cmc2_1 too but with its atoms arranged differently.", "At its size, the gap in r²SCAN is typically 20 to 40% too narrow, by our tests, and can be under half the real one."], "on_the_method": {"known_error": "This sort of defect wasn't checked systematically, but donors' levels deeper than 0.1 eV were 0.4 eV from measured ones on average, and anion vacancies' 0.6 eV; formation energies were 0.5 eV off for Schottky and Frenkel pairs, nearly all in halides, and a like calculation of neutral oxygen vacancies was 0.8 eV off."}}, "run_times": {"this_property": ["Our DFT code, r²SCAN single point (10 atoms, 48 k-points): 10 s on 4 vCPUs (AMD EPYC).", "Our DFT code, HSE06 single point with band energies (10 atoms, 80 k-points, bands at 2 k-points): 1.7 min on 16 vCPUs (AMD EPYC).", "Our DFT code, r²SCAN single point with band energies (10 atoms, 80 k-points, bands at 4 k-points): 14 s on 4 vCPUs (AMD EPYC).", "Our DFT code, r²SCAN DFPT Γ-point phonons, permittivity and Born charges with their ground state (10 atoms, 120 k-points, 630-point k-mesh for the density and further k-points of its own for the field's response): 1.8 min on 16 vCPUs (AMD EPYC).", "pydefect, finite-size charge corrections, 27 runs: 1 to 3 s each on 4 vCPUs (AMD EPYC), summing to 57 s.", "Its runs, timed or not, include those on the perfect crystal, and any on an element, but not those behind its hull of competing phases."]}}